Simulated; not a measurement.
{"material": "amorphous Si₇₄Zn₂₆ oxide", "family": "silicate glasses and oxynitrides", "design": {"base": "Si", "second": "Zn", "second_percent": 26, "third": null, "third_percent": 0, "fourth": null, "fourth_percent": 0, "nitrogen": 0}, "nominal_atomic_percent": {"O": 63.5, "Si": 27.01, "Zn": 9.49}, "method": "The learned potential PET-MAD-S 1.6 cooled 6 melts of about 100 atoms (starting temperature 3800 to 4400 K) at 83 to 97 K/ps, with its pressure corrected to DFT's, to 45% of their starting temperature, and then to 300 K in a few ps. r²SCAN+rVV10 then relaxed each glass's atoms and volume at 0 K. Springs kept the hot anions from pairing. So fast a quench leaves more disorder than a real glass has, and the composition may really crystallise or unmix. VASP then calculated the cells in r²SCAN+rVV10 at one k-point, without spin. A cell counts as relaxed if no force is over 0.15 eV/Å. A learned potential proposes how the ions follow a strain or a field, and directions in which it slides are pinned. That can leave one cell's modulus a fifth too high. The moduli are Voigt's averages, an upper bound. Neighbours are counted within 1.32 times the cation's usual distance to its three nearest anions, and their means are over the cations. The mean bond length averages each kind of bond's median. The formation energy is from the elements' crystals and molecules, whose runs had their own cutoff and k-meshes, with no correction. The electrons' responses are plain r²SCAN's. The spectrum is of independent electrons on a finer mesh, with the empty bands raised by HSE06's shift. Tauc's line is fitted where α is 30,000 to 200,000 per cm, and no gap is given where it ends well below the cells' lowest transitions. The index is at 633 nm, from ε∞ in a finite field, with that spectrum's dispersion.", "check_against_measurements": {"summary": "Against measurements on dense films and bulk glasses of oxides and oxynitrides, this method's mean error, and its root-mean-square error in a change, were: density 1% low and 5% (45 cases); Young's modulus 18% low and 21% (29 cases); index 1% high and 3% (34 cases); dielectric constant κ 3% low and 37% (76 cases); Tauc gap 13% low and 23% (31 cases, and 1 with no value). Over amorphous materials of all sorts, they were 1% high and 2% for 50 bond lengths, and 1% high and 13% for 53 coordination numbers. No formation energy or thermal conductivity was compared.", "properties": {"density": {"bar": "met", "least_change_taken_as_resolved": "12%"}, "Young's modulus": {"bar": "missed, with an error in a change of 21% (23% among films), against a bar of 11% and 64% for predicting no change", "least_change_taken_as_resolved": "26%"}, "refractive index": {"bar": "missed, with an error in a change of 4.1% among films, against a bar of 3.5% and 19% for predicting no change", "least_change_taken_as_resolved": "7%"}, "dielectric constant κ": {"bar": "missed, with an error in a change of 37% (45% among films), against a bar of 15% and 90% for predicting no change", "least_change_taken_as_resolved": "57%"}, "Tauc gap": {"bar": "missed, with an error in a change of 23%, against a bar of 9% and 39% for predicting no change", "least_change_taken_as_resolved": "26%"}, "mean bond length": {"bar": "missed, with an error in a change of 2.7% among films, against a bar of 2% and 22% for predicting no change", "least_change_taken_as_resolved": "4%"}, "mean coordination number": {"bar": "missed, with an error in a change of 13% (15% among films), against a bar of 10% and 69% for predicting no change", "least_change_taken_as_resolved": "17%"}}}, "density_g_per_cm3": {"mean": 2.785, "standard_error": 0.05, "cells": 6}, "youngs_modulus_gpa": {"mean": 59.321, "standard_error": 3.505, "cells": 6}, "refractive_index": {"mean": 1.54, "standard_error": 0.015, "cells": 4}, "static_dielectric_constant": {"mean": 5.166, "standard_error": 0.193, "cells": 4}, "tauc_gap_ev": {"mean": 5.099, "standard_error": 0.218, "cells": 4}, "mean_coordination": {"mean": 3.918, "standard_error": 0.012, "cells": 6}, "mean_bond_length_angstrom": {"mean": 1.707, "standard_error": 0.003, "cells": 6}, "formation_energy_ev_per_atom": {"mean": -2.67, "standard_error": 0.01, "cells": 6}, "reuss_lower_bound_on_youngs_modulus_gpa": 49.124, "neighbours": {"O": {"Si": {"number": 1.701, "median_distance_angstrom": 1.622}, "Zn": {"number": 0.551, "median_distance_angstrom": 1.968}}, "Si": {"O": {"number": 4.0, "median_distance_angstrom": 1.622}}, "Zn": {"O": {"number": 3.684, "median_distance_angstrom": 1.968}}}, "spectrum": {"note": "Near and below the gap it includes the defect states that so fast a quench leaves.", "photon_energy_ev": [4.1, 4.6, 5.1, 5.6, 6.1, 6.6, 7.1, 7.6, 8.1], "epsilon_2": [0.0, 0.0, 0.005, 0.046, 0.132, 0.196, 0.297, 0.469, 0.549]}, "notes_on_the_results": {"remarks": ["HSE06's highest filled and lowest empty levels at Γ, which may be a defect's, lie 5.06, 4.80, 5.60, 5.05 eV apart in the cells. It puts the six levels on each side of the gap 1.32 eV further apart, on average, than r²SCAN does.", "Tauc's line is fitted to the cells' mean r²SCAN spectrum of independent electrons, raised by that much, where α is 30,000 to 200,000 cm⁻¹. α first reaches 10,000 cm⁻¹ at 5.75 eV and 100,000 cm⁻¹ at 7.60 eV.", "The cells' own indices are 1.559, 1.504, 1.530, 1.568, and those cells' mean density is 2.761 g/cm³."]}, "run_times": ["melt and quench on the learned potential PET-MAD-S 1.6 (with VASP's single points, to correct its pressure), 6 runs (99 to 101 atoms): 4,960 to 6,015 s each on 4 vCPUs (AMD EPYC).", "r²SCAN+rVV10 relaxation in VASP, 6 runs (99 to 101 atoms): 447 to 1,462 s each on 16 vCPUs (AMD EPYC, Intel Xeon).", "r²SCAN response to a field in VASP, 4 runs (99 to 101 atoms): 1,060 to 5,368 s each on 16 vCPUs (AMD EPYC).", "r²SCAN response to a field in VASP (again, by damped steps, as the Born charges had missed their sum rule), 2 runs (99 to 101 atoms): 1,561 to 2,562 s each on 16 vCPUs (AMD EPYC).", "r²SCAN+rVV10 force constants in VASP, 4 runs (99 to 101 atoms): 741 to 1,392 s each on 16 vCPUs (AMD EPYC).", "r²SCAN+rVV10 elastic constants in VASP, 6 runs (99 to 101 atoms): 1,453 to 2,262 s each on 16 vCPUs (AMD EPYC, Intel Xeon).", "HSE06 levels in VASP, 4 runs (99 to 101 atoms): 126 to 217 s each on 16 vCPUs (AMD EPYC, Intel Xeon).", "r²SCAN optical spectrum in VASP, 4 runs (99 to 101 atoms): 354 to 924 s each on 16 vCPUs (AMD EPYC, Intel Xeon)."]}